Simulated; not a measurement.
{"material": "Pb(111) on GeO₂(0001) (quartz structure)", "family": "metal films on oxides and halides", "design": {"metal": "Pb(111)", "substrate": "GeO2(0001)"}, "interface": "Pb(111) on GeO₂(0001) (quartz structure)", "metal_structure": "fcc", "model": "A clean film on a clean face, at 0 K. It is strained to a common cell with at least six of its atoms to a layer, and never to a smaller one or a multiple of that, even where the two lattices match, so it usually meets the face at many different sites. The work of adhesion is the work to part them, or twice the metal's surface energy if that is less. The contact angle follows from it by the Young–Dupré equation.", "method": "r²SCAN+rVV10 with PAW at 450 eV, in the DFT code. The learned potential PET-MAD searched for the face's reconstruction and the film's placing, and DFT relaxed the lowest that it found, with the ceramic's lower half held and the film's outer layers rigid. There is no dipole correction. Each material's crystal and surface energy, and an insulator's band edges, were calculated once beforehand, and aren't among this design's timed runs.", "check_against_measurements": {"summary": "The work of adhesion was compared with published wetting, mostly read at second hand (Harding 1970, Ogino 1973, Li 1992, Gladkikh 2015, and others). Nearly all is of liquid drops, whose works were divided by 0.78, the median ratio of the liquids' measured tensions to the calculated surface energies. On 46 pairs, changes were 0.73 J/m² off, against 0.84 for predicting none, but changes of substrate alone were no better than predicting none, and Fe, Co and Ni on silica came out about 1 J/m² too low. So the least change is supported only for a change of metal. A single contact angle, fitted to all pairs, does better, at 0.60. Pairs that reacted in the laboratory were left out, though some are allowed here, such as Ti on MgO. The angle was not scored, and the height and the barrier are unchecked. Three pairs that were found later, on Y₂O₃ and BaTiO₃, were missed by 0.4 to 0.6 J/m², and leave those figures nearly as they are. Only 16 of the listed crystals were compared, so the rest are unchecked, as are films of Sb, Bi and compounds.", "properties": {"work of adhesion": {"bar": "missed, with an error in a change of 0.73 J/m² where at most 0.45 was allowed, and 73% of signs right where 80% were needed", "least_change_taken_as_resolved": "0.8 J/m²"}}, "failed": {"a work of adhesion's change between two substrates": "an error in a change of 0.68 J/m², against a bar of 0.45 and 0.60 for predicting no change"}}, "warnings": ["A barrier below about 1 eV may be no barrier at all, since r²SCAN's Fermi level stops near its own conduction edge, which lies up to 0.8 eV below HSE06's."], "caution": "Some of these results are doubtful; see the notes after them.", "work_of_adhesion_J_per_m2": 0.3, "work_to_part_J_per_m2": 0.3, "work_to_part_before_sides_relax_J_per_m2": 0.3, "work_to_part_by_PET_MAD_J_per_m2": 0.23, "given_back_as_sides_relax_J_per_m2": {"film": 0.0, "ceramic": 0.0}, "contact_angle_degrees": 111, "metal_surface_energy_J_per_m2": 0.47, "ceramic_surface_energy_mean_of_both_faces_J_per_m2": 1.03, "in_the_top_angstrom_of_a_cell_of_the_bare_face": "3 O and 2 Ge", "area_angstrom2": 147.0, "film_principal_strains": [0.0314, 0.0314], "angle_as_laid_between_film_shortest_in_plane_bond_and_face_shortest_repeat_degrees": 5.2, "k_mesh": [2, 2, 1], "electron_barrier_with_HSE06_edges_eV": 0.22, "ceramic_HSE06_gap_on_its_mesh_eV": 5.49, "barrier_range_over_the_middle_atoms_eV": 0.14, "barrier_definition": "The bulk's HSE06 conduction edge, lined up on the electrostatic potential at the slab's middle atoms, less the slab's r²SCAN+rVV10 Fermi level. The range is the span of those atoms' line-ups. That span is between single sites of a thin, relaxed slab, and isn't the mean's error. In 173 test designs the innermost atoms alone moved the mean by at most about 0.25 eV.", "bulk_HSE06_and_r2SCAN_edges_seconds_on_16_CPUs": 22, "structure_relaxed_by_PET_MAD": {"cell_angstrom": [[2.462, -12.792, 0.0], [12.309, -4.264, 0.0], [0.0, 0.0, 37.188]], "elements": ["O", "O", "O", "O", "O", "O", "O", "Ge", "Ge", "Ge", "Ge", "Ge", "Ge", "Ge", "O", "O", "O", "O", "O", "O", "O", "O", "O", "O", "O", "O", "O", "O", "Ge", "Ge", "Ge", "Ge", "Ge", "Ge", "Ge", "O", "O", "O", "O", "O", "O", "O", "O", "O", "O", "O", "O", "O", "O", "Ge", "Ge", "Ge", "Ge", "Ge", "Ge", "Ge", "O", "O", "O", "O", "O", "O", "O", "O", "O", "O", "O", "O", "O", "O", "Ge", "Ge", "Ge", "Ge", "Ge", "Ge", "Ge", "O", "O", "O", "O", "O", "O", "O", "O", "O", "O", "O", "O", "O", "O", "Ge", "Ge", "Ge", "Ge", "Ge", "Ge", "Ge", "O", "O", "O", "O", "O", "O", "O", "O", "O", "O", "O", "O", "O", "O", "Ge", "Ge", "Ge", "Ge", "Ge", "Ge", "Ge", "O", "O", "O", "O", "O", "O", "O", "O", "O", "O", "O", "O", "O", "O", "Ge", "Ge", "Ge", "Ge", "Ge", "Ge", "Ge", "O", "O", "O", "O", "O", "O", "O", "O", "O", "O", "O", "O", "O", "O", "Ge", "Ge", "Ge", "Ge", "Ge", "Ge", "Ge", "O", "O", "O", "O", "O", "O", "O", "O", "O", "O", "O", "O", "O", "O", "Ge", "Ge", "Ge", "Ge", "Ge", "Ge", "Ge", "O", "O", "O", "O", "O", "O", "O", "Pb", "Pb", "Pb", "Pb", "Pb", "Pb", "Pb", "Pb", "Pb", "Pb", "Pb", "Pb", "Pb", "Pb", "Pb", "Pb", "Pb", "Pb", "Pb", "Pb", "Pb", "Pb", "Pb", "Pb", "Pb", "Pb", "Pb", "Pb", "Pb", "Pb", "Pb", "Pb", "Pb", "Pb", "Pb", "Pb", "Pb", "Pb", "Pb", "Pb", "Pb", "Pb", "Pb", "Pb", "Pb", "Pb", "Pb", "Pb", "Pb", "Pb", "Pb", "Pb"], "positions_angstrom": [[10.344, -14.812, 5.597], [2.959, -2.02, 5.597], [7.882, -10.548, 5.597], [2.959, -10.548, 5.597], [5.421, -6.284, 5.597], [12.806, -10.548, 5.597], [10.344, -6.284, 5.597], [11.124, -13.364, 6.151], [6.2, -13.364, 6.151], [8.662, -9.1, 6.151], [3.739, -9.1, 6.151], [6.2, -4.836, 6.151], [1.277, -4.836, 6.151], [11.124, -4.836, 6.151], [7.855, -13.357, 5.665], [0.469, -0.565, 5.665], [5.393, -9.093, 5.665], [12.779, -13.357, 5.665], [2.931, -4.829, 5.665], [10.317, -9.093, 5.665], [7.855, -4.829, 5.665], [10.274, -12.003, 5.5], [5.35, -12.003, 5.5], [7.812, -7.739, 5.5], [2.889, -7.739, 5.5], [5.35, -3.475, 5.5], [12.736, -7.739, 5.5], [12.736, -16.267, 5.5], [8.692, -11.94, 6.218], [3.769, -11.94, 6.218], [6.23, -7.676, 6.218], [13.616, -11.94, 6.218], [3.769, -3.412, 6.218], [11.154, -7.676, 6.218], [8.692, -3.412, 6.218], [8.645, -9.071, 7.902], [3.721, -9.071, 7.902], [6.183, -4.806, 7.902], [1.259, -4.806, 7.902], [6.183, -13.335, 7.902], [11.107, -4.806, 7.902], [11.107, -13.335, 7.902], [8.752, -11.855, 7.98], [3.828, -11.855, 7.98], [6.29, -7.591, 7.98], [13.676, -11.855, 7.98], [3.828, -3.327, 7.98], [11.214, -7.591, 7.98], [8.752, -3.327, 7.98], [9.743, -12.954, 8.916], [4.819, -12.954, 8.916], [7.281, -8.69, 8.916], [2.357, -8.69, 8.916], [4.819, -4.426, 8.916], [12.205, -8.69, 8.916], [9.743, -4.426, 8.916], [6.236, -10.022, 9.336], [13.621, -14.286, 9.336], [3.774, -5.758, 9.336], [11.159, -10.022, 9.336], [1.312, -1.494, 9.336], [8.697, -5.758, 9.336], [8.697, -14.286, 9.336], [10.436, -12.447, 10.434], [5.512, -12.447, 10.434], [7.974, -8.183, 10.434], [3.05, -8.183, 10.434], [5.512, -3.919, 10.434], [12.898, -8.183, 10.434], [10.436, -3.919, 10.434], [11.203, -10.935, 10.822], [6.279, -10.935, 10.822], [8.741, -6.671, 10.822], [3.818, -6.671, 10.822], [6.279, -2.407, 10.822], [1.356, -2.407, 10.822], [13.665, -15.199, 10.822], [7.94, -11.151, 11.302], [3.016, -11.151, 11.302], [5.478, -6.887, 11.302], [12.864, -11.151, 11.302], [3.016, -2.623, 11.302], [10.402, -6.887, 11.302], [10.402, -15.415, 11.302], [10.402, -10.2, 12.193], [5.478, -10.2, 12.193], [7.94, -5.936, 12.193], [3.016, -5.936, 12.193], [7.94, -14.464, 12.193], [0.554, -1.672, 12.193], [12.864, -14.464, 12.193], [8.747, -10.434, 12.684], [3.823, -10.434, 12.684], [6.285, -6.17, 12.684], [1.361, -6.17, 12.684], [3.823, -1.906, 12.684], [11.209, -6.17, 12.684], [11.209, -14.698, 12.684], [8.203, -8.874, 13.256], [3.28, -8.876, 13.263], [5.743, -4.611, 13.259], [13.131, -8.874, 13.261], [5.743, -13.139, 13.259], [10.671, -4.609, 13.261], [10.664, -13.139, 13.257], [8.553, -11.487, 14.085], [3.627, -11.491, 14.083], [6.089, -7.225, 14.084], [13.476, -11.488, 14.084], [3.629, -2.96, 14.084], [11.015, -7.224, 14.084], [8.553, -2.96, 14.084], [9.576, -12.802, 14.57], [4.652, -12.803, 14.571], [7.112, -8.54, 14.568], [2.191, -8.536, 14.575], [4.653, -4.274, 14.571], [12.041, -8.536, 14.573], [9.58, -4.271, 14.573], [6.187, -9.963, 14.99], [13.569, -14.219, 15.003], [3.726, -5.695, 14.996], [11.112, -9.958, 14.994], [1.269, -1.436, 14.996], [8.656, -5.698, 14.989], [8.646, -14.222, 14.995], [10.331, -12.378, 16.104], [5.398, -12.374, 16.108], [7.863, -8.114, 16.103], [2.941, -8.107, 16.111], [5.402, -3.846, 16.107], [12.788, -8.11, 16.111], [10.322, -3.842, 16.112], [10.979, -10.812, 16.488], [6.051, -10.809, 16.488], [8.518, -6.55, 16.483], [3.594, -6.542, 16.494], [6.052, -2.281, 16.491], [1.131, -2.281, 16.496], [13.434, -15.069, 16.499], [7.475, -11.12, 17.483], [2.554, -11.111, 17.488], [5.02, -6.851, 17.487], [12.408, -11.117, 17.477], [2.55, -2.591, 17.498], [9.944, -6.864, 17.474], [7.481, -2.589, 17.479], [9.969, -9.832, 17.54], [5.05, -9.816, 17.536], [7.515, -5.56, 17.531], [2.594, -5.553, 17.547], [7.508, -14.09, 17.543], [12.435, -5.55, 17.538], [12.435, -14.086, 17.558], [7.426, -11.252, 19.218], [2.506, -11.252, 19.222], [4.974, -6.984, 19.222], [12.36, -11.249, 19.212], [2.501, -2.722, 19.234], [9.896, -6.997, 19.208], [7.43, -2.722, 19.214], [6.568, -9.939, 19.989], [13.955, -14.212, 20.007], [4.113, -5.68, 20.0], [11.495, -9.941, 19.983], [1.637, -1.412, 19.999], [9.04, -5.677, 19.97], [9.031, -14.207, 19.989], [6.647, -12.689, 19.822], [11.57, -4.16, 19.82], [4.188, -8.422, 19.818], [11.577, -12.682, 19.823], [1.728, -4.166, 19.83], [9.112, -8.43, 19.815], [6.65, -4.164, 19.81], [7.448, -14.122, 19.272], [12.369, -5.592, 19.267], [4.987, -9.855, 19.264], [12.373, -14.122, 19.288], [2.532, -5.596, 19.276], [9.912, -9.866, 19.268], [7.454, -5.594, 19.259], [4.115, -11.237, 19.865], [11.491, -15.5, 19.882], [1.654, -6.977, 19.869], [9.032, -11.243, 19.87], [11.499, -6.979, 19.862], [6.582, -6.974, 19.869], [4.108, -2.706, 19.881], [16.69, -21.919, 23.222], [18.209, -25.208, 23.111], [17.302, -15.722, 23.142], [21.812, -25.518, 23.062], [18.8, -18.979, 23.216], [20.888, -16.02, 23.174], [13.11, -21.567, 23.189], [20.279, -22.252, 23.13], [22.408, -19.286, 23.212], [12.161, -12.097, 23.208], [23.908, -22.563, 23.158], [13.68, -15.358, 23.19], [15.217, -18.651, 23.235], [14.788, -22.801, 25.863], [13.885, -13.285, 25.85], [15.4, -16.547, 25.853], [17.472, -13.609, 25.787], [16.904, -19.856, 25.88], [18.984, -16.884, 25.858], [23.49, -26.716, 25.817], [18.42, -23.153, 25.831], [20.504, -20.203, 25.852], [22.568, -17.217, 25.869], [21.995, -23.467, 25.806], [11.787, -16.248, 25.87], [13.279, -19.508, 25.866], [10.469, -10.884, 28.828], [11.984, -14.164, 28.828], [13.499, -17.444, 28.828], [15.583, -14.492, 28.828], [15.014, -20.725, 28.828], [17.098, -17.773, 28.828], [19.181, -14.82, 28.828], [16.53, -24.005, 28.828], [18.613, -21.053, 28.828], [20.696, -18.101, 28.828], [20.128, -24.333, 28.828], [22.211, -21.381, 28.828], [23.726, -24.661, 28.828], [16.719, -21.927, 31.688], [18.234, -25.207, 31.688], [17.287, -15.695, 31.688], [21.832, -25.535, 31.688], [18.802, -18.975, 31.688], [20.885, -16.023, 31.688], [13.121, -21.599, 31.688], [20.317, -22.255, 31.688], [22.4, -19.303, 31.688], [12.174, -12.087, 31.688], [23.915, -22.583, 31.688], [13.689, -15.367, 31.688], [15.204, -18.647, 31.688]]}, "structure_relaxed_by_DFT": {"cell_angstrom": [[2.462, -12.792, 0.0], [12.309, -4.264, 0.0], [0.0, 0.0, 37.188]], "elements": ["O", "O", "O", "O", "O", "O", "O", "Ge", "Ge", "Ge", "Ge", "Ge", "Ge", "Ge", "O", "O", "O", "O", "O", "O", "O", "O", "O", "O", "O", "O", "O", "O", "Ge", "Ge", "Ge", "Ge", "Ge", "Ge", "Ge", "O", "O", "O", "O", "O", "O", "O", "O", "O", "O", "O", "O", "O", "O", "Ge", "Ge", "Ge", "Ge", "Ge", "Ge", "Ge", "O", "O", "O", "O", "O", "O", "O", "O", "O", "O", "O", "O", "O", "O", "Ge", "Ge", "Ge", "Ge", "Ge", "Ge", "Ge", "O", "O", "O", "O", "O", "O", "O", "O", "O", "O", "O", "O", "O", "O", "Ge", "Ge", "Ge", "Ge", "Ge", "Ge", "Ge", "O", "O", "O", "O", "O", "O", "O", "O", "O", "O", "O", "O", "O", "O", "Ge", "Ge", "Ge", "Ge", "Ge", "Ge", "Ge", "O", "O", "O", "O", "O", "O", "O", "O", "O", "O", "O", "O", "O", "O", "Ge", "Ge", "Ge", "Ge", "Ge", "Ge", "Ge", "O", "O", "O", "O", "O", "O", "O", "O", "O", "O", "O", "O", "O", "O", "Ge", "Ge", "Ge", "Ge", "Ge", "Ge", "Ge", "O", "O", "O", "O", "O", "O", "O", "O", "O", "O", "O", "O", "O", "O", "Ge", "Ge", "Ge", "Ge", "Ge", "Ge", "Ge", "O", "O", "O", "O", "O", "O", "O", "Pb", "Pb", "Pb", "Pb", "Pb", "Pb", "Pb", "Pb", "Pb", "Pb", "Pb", "Pb", "Pb", "Pb", "Pb", "Pb", "Pb", "Pb", "Pb", "Pb", "Pb", "Pb", "Pb", "Pb", "Pb", "Pb", "Pb", "Pb", "Pb", "Pb", "Pb", "Pb", "Pb", "Pb", "Pb", "Pb", "Pb", "Pb", "Pb", "Pb", "Pb", "Pb", "Pb", "Pb", "Pb", "Pb", "Pb", "Pb", "Pb", "Pb", "Pb", "Pb"], "positions_angstrom": [[10.344, -14.812, 5.597], [2.959, -2.02, 5.597], [7.882, -10.548, 5.597], [2.959, -10.548, 5.597], [5.421, -6.284, 5.597], [12.806, -10.548, 5.597], [10.344, -6.284, 5.597], [11.124, -13.364, 6.151], [6.2, -13.364, 6.151], [8.662, -9.1, 6.151], [3.739, -9.1, 6.151], [6.2, -4.836, 6.151], [1.277, -4.836, 6.151], [11.124, -4.836, 6.151], [7.855, -13.357, 5.665], [0.469, -0.565, 5.665], [5.393, -9.093, 5.665], [12.779, -13.357, 5.665], [2.931, -4.829, 5.665], [10.317, -9.093, 5.665], [7.855, -4.829, 5.665], [10.274, -12.003, 5.5], [5.35, -12.003, 5.5], [7.812, -7.739, 5.5], [2.889, -7.739, 5.5], [5.35, -3.475, 5.5], [12.736, -7.739, 5.5], [12.736, -16.267, 5.5], [8.692, -11.94, 6.218], [3.769, -11.94, 6.218], [6.23, -7.676, 6.218], [13.616, -11.94, 6.218], [3.769, -3.412, 6.218], [11.154, -7.676, 6.218], [8.692, -3.412, 6.218], [8.645, -9.071, 7.902], [3.721, -9.071, 7.902], [6.183, -4.806, 7.902], [1.259, -4.806, 7.902], [6.183, -13.335, 7.902], [11.107, -4.806, 7.902], [11.107, -13.335, 7.902], [8.752, -11.855, 7.98], [3.828, -11.855, 7.98], [6.29, -7.591, 7.98], [13.676, -11.855, 7.98], [3.828, -3.327, 7.98], [11.214, -7.591, 7.98], [8.752, -3.327, 7.98], [9.743, -12.954, 8.916], [4.819, -12.954, 8.916], [7.281, -8.69, 8.916], [2.357, -8.69, 8.916], [4.819, -4.426, 8.916], [12.205, -8.69, 8.916], [9.743, -4.426, 8.916], [6.236, -10.022, 9.336], [13.621, -14.286, 9.336], [3.774, -5.758, 9.336], [11.159, -10.022, 9.336], [1.312, -1.494, 9.336], [8.697, -5.758, 9.336], [8.697, -14.286, 9.336], [10.436, -12.447, 10.434], [5.512, -12.447, 10.434], [7.974, -8.183, 10.434], [3.05, -8.183, 10.434], [5.512, -3.919, 10.434], [12.898, -8.183, 10.434], [10.436, -3.919, 10.434], [11.203, -10.935, 10.822], [6.279, -10.935, 10.822], [8.741, -6.671, 10.822], [3.818, -6.671, 10.822], [6.279, -2.407, 10.822], [1.356, -2.407, 10.822], [13.665, -15.199, 10.822], [7.94, -11.151, 11.302], [3.016, -11.151, 11.302], [5.478, -6.887, 11.302], [12.864, -11.151, 11.302], [3.016, -2.623, 11.302], [10.402, -6.887, 11.302], [10.402, -15.415, 11.302], [10.402, -10.2, 12.193], [5.478, -10.2, 12.193], [7.94, -5.936, 12.193], [3.016, -5.936, 12.193], [7.94, -14.464, 12.193], [0.554, -1.672, 12.193], [12.864, -14.464, 12.193], [8.747, -10.434, 12.684], [3.823, -10.434, 12.684], [6.285, -6.17, 12.684], [1.361, -6.17, 12.684], [3.823, -1.906, 12.684], [11.209, -6.17, 12.684], [11.209, -14.698, 12.684], [8.191, -8.875, 13.236], [3.269, -8.875, 13.238], [5.731, -4.611, 13.238], [13.116, -8.875, 13.237], [5.73, -13.14, 13.238], [10.654, -4.611, 13.237], [10.653, -13.14, 13.236], [8.538, -11.504, 14.06], [3.613, -11.504, 14.059], [6.075, -7.241, 14.059], [13.461, -11.504, 14.06], [3.613, -2.976, 14.059], [10.999, -7.24, 14.06], [8.537, -2.976, 14.06], [9.562, -12.816, 14.565], [4.637, -12.816, 14.565], [7.099, -8.554, 14.564], [2.177, -8.551, 14.566], [4.638, -4.288, 14.566], [12.024, -8.552, 14.565], [9.562, -4.288, 14.565], [6.174, -9.979, 14.959], [13.559, -14.24, 14.961], [3.713, -5.713, 14.962], [11.098, -9.977, 14.96], [1.248, -1.448, 14.96], [8.636, -5.714, 14.958], [8.634, -14.24, 14.96], [10.337, -12.387, 16.07], [5.409, -12.385, 16.072], [7.873, -8.123, 16.07], [2.949, -8.119, 16.073], [5.409, -3.855, 16.073], [12.796, -8.121, 16.072], [10.333, -3.856, 16.072], [10.985, -10.819, 16.479], [6.059, -10.818, 16.479], [8.523, -6.556, 16.476], [3.598, -6.552, 16.482], [6.058, -2.288, 16.48], [1.135, -2.289, 16.48], [13.444, -15.081, 16.48], [7.496, -11.132, 17.435], [2.576, -11.132, 17.43], [5.039, -6.868, 17.434], [12.426, -11.131, 17.429], [2.576, -2.602, 17.429], [9.964, -6.872, 17.426], [7.501, -2.605, 17.428], [9.972, -9.834, 17.503], [5.05, -9.824, 17.499], [7.513, -5.568, 17.5], [2.592, -5.562, 17.506], [7.514, -14.09, 17.506], [12.434, -5.565, 17.504], [12.436, -14.093, 17.506], [7.447, -11.237, 19.188], [2.527, -11.238, 19.183], [4.99, -6.97, 19.188], [12.378, -11.235, 19.183], [2.528, -2.706, 19.182], [9.915, -6.977, 19.18], [7.453, -2.709, 19.181], [6.6, -9.901, 19.923], [13.991, -14.169, 19.923], [4.143, -5.64, 19.929], [11.527, -9.904, 19.921], [1.68, -1.374, 19.92], [9.068, -5.642, 19.916], [9.07, -14.168, 19.921], [6.644, -12.672, 19.756], [11.566, -4.143, 19.75], [4.181, -8.406, 19.751], [11.568, -12.669, 19.749], [1.719, -4.141, 19.748], [9.103, -8.41, 19.746], [6.644, -4.144, 19.746], [7.468, -14.105, 19.252], [12.388, -5.579, 19.249], [5.002, -9.84, 19.244], [12.39, -14.106, 19.252], [2.544, -5.576, 19.252], [9.927, -9.846, 19.248], [7.467, -5.579, 19.245], [4.141, -11.242, 19.806], [11.526, -15.508, 19.812], [1.679, -6.978, 19.812], [9.06, -11.243, 19.815], [11.525, -6.98, 19.812], [6.602, -6.977, 19.815], [4.141, -2.716, 19.809], [16.726, -21.9, 23.239], [18.284, -25.215, 23.174], [17.321, -15.707, 23.197], [21.863, -25.52, 23.132], [18.836, -18.985, 23.243], [20.939, -16.01, 23.217], [13.156, -21.566, 23.224], [20.339, -22.239, 23.187], [22.452, -19.294, 23.237], [12.189, -12.105, 23.234], [23.952, -22.558, 23.206], [13.719, -15.348, 23.229], [15.245, -18.649, 23.254], [14.803, -22.8, 25.881], [13.88, -13.274, 25.876], [15.387, -16.559, 25.883], [17.475, -13.611, 25.843], [16.901, -19.847, 25.897], [18.986, -16.883, 25.878], [23.506, -26.717, 25.864], [18.414, -23.14, 25.858], [20.499, -20.188, 25.88], [22.568, -17.221, 25.89], [21.997, -23.461, 25.849], [11.788, -16.24, 25.894], [13.276, -19.514, 25.892], [10.446, -10.889, 28.722], [11.961, -14.169, 28.722], [13.476, -17.449, 28.722], [15.559, -14.497, 28.722], [14.991, -20.729, 28.722], [17.074, -17.777, 28.722], [19.157, -14.825, 28.722], [16.506, -24.009, 28.722], [18.589, -21.057, 28.722], [20.672, -18.105, 28.722], [20.104, -24.337, 28.722], [22.187, -21.385, 28.722], [23.702, -24.665, 28.722], [16.695, -21.932, 31.583], [18.21, -25.212, 31.583], [17.263, -15.7, 31.583], [21.808, -25.54, 31.583], [18.778, -18.98, 31.583], [20.861, -16.028, 31.583], [13.097, -21.604, 31.583], [20.293, -22.26, 31.583], [22.376, -19.308, 31.583], [12.15, -12.092, 31.583], [23.891, -22.588, 31.583], [13.665, -15.372, 31.583], [15.18, -18.652, 31.583]]}, "notes_on_the_results": {"known_limit": "The work to part is the strained film's, while the metal's surface energy is the unstrained one. The contact angle, the cap on the work of adhesion and any interface energy therefore mix the two, and may be biased where the strain changes the film's area by over 5%, as it does in this cell. The size of that bias wasn't calculated. "}, "run_times": ["search of a film's placings with PET-MAD (241 atoms): 129 s on 16 vCPUs (Intel Xeon).", "r²SCAN+rVV10 relaxation of a slab, 5 runs (52 to 241 atoms): 56 to 709 s each on 16 vCPUs (AMD EPYC).", "r²SCAN+rVV10 levels of a slab (241 atoms): 236 s on 16 vCPUs (Intel Xeon)."]}